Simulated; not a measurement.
{"formula": "Na3PS4", "space_group": "P-42_1c", "property": "relaxed structure and ground state", "method": {"name": "OFR2", "program": "VASP 6.6.1", "in_general": "The crystal is relaxed with density functional theory in VASP, a plane-wave PAW code, using OFR2, a meta-GGA functional that takes the density's Laplacian in place of the orbitals' kinetic energy, with spin. DFT starts from a learned potential's guess (PET-MAD or PET-OMat) where that lies near the starting structure, and from the starting structure too where the guess goes far. A few collinear magnetic orders are tried wherever a moment survives, and the relaxation keeps the starting symmetry unless such an order lowers it. All this is at 0 K, for perfectly ordered crystals, without zero-point energy, spin–orbit coupling, a Hubbard U or long-range dispersion forces. VASP gives the energies, forces and stresses, and our own optimiser moves the atoms and the cell, with the stress corrected for the finite cutoff. In our tests 14 of 17 magnets with up to four atoms gave a result, for 4 to 38 core-hours each, and most larger ones hadn't after three hours on 16 CPUs. Its stress missed its energy's slope by enough to move the volumes of elemental H, Mn and Fe by 4 to 5%, and its forces on Zr were noisy by up to 0.08 eV/Å. Two elements that it doesn't take here converged in it to energies that seem too low by over 0.1 eV per atom, and a compound could do the same.", "caveats": ["In our tests this functional took one or more elements, which it isn't run on, to energies that seem too low by over 0.1 eV per atom. A compound could do the same."]}, "values": {"volume_Å3_per_atom": 20.64, "density_g_per_cm3": 2.29, "formation_energy_eV_per_atom": -0.94, "band_gap_eV": 2.29, "least_direct_gap_eV": 2.29, "magnetic_order": "none"}, "structure": {"cell": {"a": 6.862, "c": 7.013}, "sites": [["Na", "2a", 0, 0, 0], ["Na", "4d", 0, 0.5, 0.0765], ["P", "2b", 0, 0, 0.5], ["S", "8e", 0.1542, 0.1928, 0.3318]], "relaxed_in": "OFR2", "starting_structure": "a measured one from the Crystallography Open Database", "before_relaxation": {"space_group": "P-42_1c", "cell": {"a": 6.959, "c": 7.083}, "sites": [["Na", "2a", 0, 0, 0], ["Na", "4d", 0, 0.5, 0.0719], ["P", "2b", 0, 0, 0.5], ["S", "8e", 0.1545, 0.1859, 0.3339]]}}, "measured": ["Measured at 300 K: a = 6.959 Å and c = 7.083 Å (Nishimura et al., Journal of Materials Chemistry A, 2017; COD 7229732). The relaxed volume is 3.7% smaller. In the measured cell, the relaxed fractional coordinates put every atom within 0.05 Å of its measured place."], "notes_on_the_results": {"notes": ["Relaxed Na₃PS₄: space group P-42_1c, 16 atoms in the primitive cell, 20.64 Å³ per atom, 2.29 g/cm³", "Neighbours: Na1 has 8 S (4 at 2.88 and 4 at 3.39 Å) [NaS₈ triangular dodecahedron]. Na2 has 6 S (2 at 2.79, 2 at 2.92 and 2 at 2.96 Å). P has 4 S at 2.06 Å. S has 1 P at 2.06 Å and 5 Na (4 at 2.79 to 2.96 and 1 at 3.39 Å). The shortest Na–Na distance is 3.47 Å and Na–P 3.47 Å.", "Formation energy: −0.940 eV per atom, from bcc Na (space group Im-3m), black P (space group Cmce; measured enthalpies usually start from red P or else from white P, which lies higher) and orthorhombic S₈ (space group Fddd).", "Magnetism: no moments survive from a start with parallel spins.", "Band gap (OFR2): 2.29 eV, direct, at Γ."]}, "run_times": {"this_calculation": ["VASP, OFR2 single point, 2 runs (16 atoms): 2.8 min (3×3×3 k-mesh, spin-polarised, light settings) and 6.2 min (54 k-points) on 4 vCPUs (AMD EPYC).", "The learned potential PET-OMat, finite-difference Hessian to precondition DFT's relaxation (16 atoms): 10 s on 4 vCPUs (AMD EPYC).", "VASP, OFR2 relaxation (16 atoms, 3×3×3 k-mesh, 5 steps): 6.3 min on 16 vCPUs (AMD EPYC).", "VASP, OFR2 single point with band energies (16 atoms, 36 k-points, bands at 45 k-points): 2.7 min on 16 vCPUs (AMD EPYC).", "Together these used 3.0 vCPU-hours."]}}